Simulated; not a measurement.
{"formula": "Cu3GaCr8Se16", "space_group": "R3m", "property": "band gap", "method": {"name": "HSE06, without phonons or spin–orbit coupling", "program": "dft", "known_error": "In our tests HSE06 left no gap in two magnets that are measured to have one of about 1 eV or more."}, "notes": ["The calculation keeps the crystal's symmetry, so it could miss a gap that needs orbitals or charges to order, or atoms to pair.", "The remaining notes are on the crystal's structure and ground state.", "Without a U, r²SCAN can turn an insulating sulfide or selenide with moments into a metal, as r²SCAN did GaV₄S₈ in our tests, though most such metals had no gap in HSE06 either.", "r²SCAN can give a metal moments that are too large, or that the real one lacks, and can choose the wrong order."], "structure": {"cell": {"a": 7.384, "c": 36.103}, "sites": [["Cu", "3a", 0, 0, 0], ["Cu", "3a", 0, 0, 0.1251], ["Cu", "3a", 0, 0, 0.5003], ["Ga", "3a", 0, 0, 0.625], ["Cr", "3a", 0, 0, 0.3151], ["Cr", "3a", 0, 0, 0.8116], ["Cr", "9b", 0.1632, 0.8368, 0.8944], ["Cr", "9b", 0.1645, 0.8355, 0.3967], ["Se", "3a", 0, 0, 0.1914], ["Se", "3a", 0, 0, 0.4344], ["Se", "3a", 0, 0, 0.6922], ["Se", "3a", 0, 0, 0.9334], ["Se", "9b", 0.1545, 0.8455, 0.2693], ["Se", "9b", 0.1574, 0.8426, 0.7695], ["Se", "9b", 0.1761, 0.8239, 0.0227], ["Se", "9b", 0.1768, 0.8232, 0.5213]], "relaxed_in": "r²SCAN", "starting_structure": "a guess, made by putting other elements into another crystal's structure, and relaxing or resizing it with learned potentials"}, "values": {"band_gap_eV": 0.0}, "ground_state": {"method": "r²SCAN", "program": "dft", "energy_above_hull_meV_per_atom": 2, "band_gap_eV": 0.0, "magnetic_order": "ferromagnetic"}, "notes_on_the_results": {"notes": ["It isn't counted as a half-metal in HSE06: the minority spin has a gap of 0.83 eV, but the Fermi level lies at or beyond its lower edge."]}, "run_times": {"this_property": ["HSE06 single point with band energies, 2 runs (28 atoms, 25 k-points, bands at 7 k-points, spin-polarised): 4.0 to 4.2 min each on 32 vCPUs (AMD EPYC).", "PBEsol+U single point, 6 runs (28 atoms, 4 k-points, spin-polarised): 15 to 29 s each on 4 vCPUs (AMD EPYC), summing to 2.4 min.", "PBEsol+U search for the lowest filling of the orbitals (28 atoms, 4 k-points, spin-polarised, light settings): 51 s on 4 vCPUs (AMD EPYC).", "Together these used 4.6 vCPU-hours."]}}